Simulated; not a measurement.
{"formula": "Na4OI2", "space_group": "I4/mmm", "property": "Seebeck coefficient against doping and temperature", "of": {"carriers": "holes"}, "method": {"name": "Boltzmann equation at a constant relaxation time, on HSE06's bands with spin–orbit coupling, as our own script fitted them to its levels and r²SCAN's", "program": "The DFT code and BoltzTraP2 26.3.1", "known_error": "In our only tests with gaps over 1 eV in r²SCAN, on three oxides and TiCoSb, whose gaps reach 2.2 eV, it fell short of all 14 measured coefficients, typically by a third."}, "notes": ["BoltzTraP2 interpolated the bands from 65 k-points that symmetry leaves distinct, and misses further points near the edges by about 1 meV.", "Each mass is that of one parabolic band with as many holes and the same conductivity or Seebeck coefficient.", "The values without an axis are for grains of all orientations side by side.", "While one sign of carrier conducts, the coefficient depends on how the relaxation time changes with energy, and not on its length. The second set of values has scattering in proportion to the density of states, which in doped crystals missed measurements by more, nearly always falling short, and sometimes had the wrong sign.", "Doping only moves the Fermi level in the static crystal's bands, which is crude at 10²¹ per cm³. Phonon drag and polarons are left out, and whether the crystal can be so doped or so heated isn't calculated.", "The remaining notes are on the crystal's structure and ground state.", "The gap in r²SCAN is typically 20 to 30% too narrow, by our tests."], "caution": "Some of these results are doubtful; see the notes after them.", "values": {"net_doping_per_cm3": [1e+18, 1e+19, 1e+20, 1e+21], "seebeck_coefficient_microvolt_per_K": {"300 K": [675, 478, 289, 136], "600 K": [802, 604, 407, 221], "900 K": [854, 656, 458, 263]}, "seebeck_coefficient_with_scattering_by_density_of_states_microvolt_per_K": {"300 K": [558, 361, 176, 54], "600 K": [696, 498, 303, 127], "900 K": [772, 574, 376, 187]}, "seebeck_coefficient_by_axis_microvolt_per_K": {"a": {"300 K": [683, 486, 298, 143], "600 K": [806, 607, 410, 223], "900 K": [854, 656, 458, 262]}, "c": {"300 K": [628, 430, 236, 68], "600 K": [772, 574, 379, 209], "900 K": [854, 655, 458, 270]}}, "conductivity_over_relaxation_time_1e18_per_ohm_m_s": {"300 K": [0.006, 0.06, 0.57, 4.5], "600 K": [0.0038, 0.038, 0.37, 3.4], "900 K": [0.0027, 0.027, 0.27, 2.5]}, "conductivity_over_relaxation_time_by_axis_1e18_per_ohm_m_s": {"a": {"300 K": [0.0077, 0.076, 0.73, 6.2], "600 K": [0.0051, 0.051, 0.5, 4.6], "900 K": [0.0037, 0.037, 0.37, 3.5]}, "c": {"300 K": [0.0027, 0.027, 0.24, 1.3], "600 K": [0.0012, 0.011, 0.11, 0.9], "900 K": [0.00077, 0.0077, 0.077, 0.71]}}, "fermi_level_below_the_valence_band_top_eV": {"300 K": [-0.13, -0.07, -0.01, 0.07], "600 K": [-0.35, -0.23, -0.11, 0.02], "900 K": [-0.59, -0.42, -0.24, -0.05]}, "conductivity_mass_in_electron_masses": {"300 K": [4.7, 4.7, 5.0, 6.2], "600 K": [7.5, 7.5, 7.6, 8.3], "900 K": [10, 10, 10, 11]}, "seebeck_mass_in_electron_masses": {"300 K": [4.1, 4.1, 4.3, 5.3], "600 K": [5.5, 5.5, 5.5, 5.8], "900 K": [5.4, 5.4, 5.4, 5.4]}, "highest_power_factor_over_relaxation_time_1e10_W_per_m_K2_s": {"300 K": 8.4, "600 K": 17, "900 K": 18}, "doping_at_that_power_factor_per_cm3": {"300 K": 1e+21, "600 K": 1e+21, "900 K": 1e+21}, "seebeck_coefficient_at_that_power_factor_microvolt_per_K": {"300 K": 136, "600 K": 221, "900 K": 263}, "gap_of_these_bands_eV": 3.6}, "structure": {"cell": {"a": 4.642, "c": 15.936}, "sites": [["Na", "4c", 0, 0.5, 0], ["Na", "4e", 0, 0, 0.142], ["O", "2a", 0, 0, 0], ["I", "4e", 0, 0, 0.348]], "relaxed_in": "r²SCAN", "starting_structure": "a measured one from the Crystallography Open Database"}, "ground_state": {"method": "r²SCAN", "program": "dft", "energy_above_hull_meV_per_atom": 0, "magnetic_order": "none"}, "notes_on_the_results": {"notes": ["The bands are r²SCAN's, corrected by a fit to HSE06's own levels at 48 k-points. Near the edges the fit misses a point that is left out of it by about 2 meV, on average.", "The bands have a gap of 3.60 eV, against a gap of 2.98 eV in r²SCAN with spin–orbit coupling.", "Within 0.3 eV of their top, the valence bands have maxima at Γ (one valley), at Γ (one valley, 0.05 eV lower), at a point near k = (0.29, 0, 1) (4 valleys, 0.22 eV lower) and at Γ (one valley, 0.24 eV lower). Here k is in the reciprocal axes of the conventional cell. Valleys with a barrier of under 15 meV between them count as one.", "The highest power factor is sought among the dopings of 10¹⁷ to 10²¹ per cm³ that give the coefficient the carriers' own sign, and leave the Fermi level within 0.5 eV of the gap. At 300, 600 and 900 K it is still rising at one of those limits."]}, "run_times": {"this_property": ["r²SCAN+SOC single point with band energies, 2 runs (7 atoms, 75 k-points): 7 s (bands at 30 k-points) and 8 s (bands at 40 k-points) on 16 vCPUs (AMD EPYC).", "r²SCAN+SOC single point with band energies, 2 runs (7 atoms, 75 k-points): 11 s (bands at 8 k-points) and 13 s (bands at 19 k-points) on 4 vCPUs (AMD EPYC).", "Gaussian-process model of a hybrid's correction to the bands, 3 runs: 1 s each on 4 vCPUs (Intel Xeon), summing to 3 s.", "HSE06+SOC single point with band energies, 2 runs (7 atoms, 32 k-points, light settings): 50 s (bands at 18 k-points) and 66 s (bands at 22 k-points) on 16 vCPUs (AMD EPYC).", "BoltzTraP2, band interpolation and Boltzmann transport (7 atoms, 4 bands, 65 irreducible k-points): 4 s on 4 vCPUs (Intel Xeon).", "BoltzTraP2, band interpolation and search for valleys (7 atoms, 4 bands, 65 irreducible k-points): 2 s on 4 vCPUs (Intel Xeon).", "Together these used 37 vCPU-minutes."]}}